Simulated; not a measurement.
{"formula": "ZnMn2O4", "space_group": "I4_1/amd", "property": "vacancy", "of": {"defect": "Mn vacancy", "charge": 0}, "method": {"name": "r²SCAN+U (U = 1.7 eV on Mn) supercell, relaxed in a fixed cell", "program": "dft", "known_error": ""}, "notes": ["It is in an antiferromagnetic supercell of 84 atoms that repeats every 10.1 Å.", "With a U, the energy of elemental Mn has a shift that is fitted to measured formation enthalpies.", "In the compound the chemical potential of Mn is at most its element's, and wherever it is lower, the vacancy costs less by as much.", "Only the neutral defect was calculated, though in a crystal with a gap a charged one may cost less.", "The remaining notes are on the crystal's structure and ground state.", "In our tests on oxides, the gap in r²SCAN with a U missed measured ones by 0.5 eV on average, and was about as often too wide as too narrow.", "r²SCAN+U can choose the wrong magnetic order, or give one to a crystal that really has none."], "caution": "The crystal's structure or ground state is in some doubt; see the notes after the results.", "structure": {"origin_choice": 2, "cell": {"a": 5.721, "c": 9.265}, "sites": [["Zn", "4a", 0, 0.75, 0.125], ["Mn", "8d", 0, 0, 0.5], ["O", "16h", 0, 0.0237, 0.2546]], "relaxed_in": "r²SCAN+U (U = 1.7 eV on Mn)", "starting_structure": "a measured one from the Crystallography Open Database"}, "values": {"formation_energy_with_its_atom_put_in_its_element_eV": 5.51, "element_as": "Mn's fitted energy", "change_of_net_moment_muB": 5.0}, "ground_state": {"method": "r²SCAN+U", "program": "dft", "energy_above_hull_meV_per_atom": 0, "magnetic_order": "antiferromagnetic"}, "notes_on_the_results": {"notes": ["Relaxing moves the nearest atoms: 6 O by 0.08 to 0.23 Å outwards. The distances that shorten by 0.4 Å or more, to under 3.6 Å, are 3 Mn–O from 2.28 to 1.86 Å.", "The crystal's gap in r²SCAN+U is 1.48 eV, and the vacancy leaves 1.0 electrons in it, about 0.4 eV above the valence band. Its empty levels lie down to about 0.2 eV under the conduction band.", "If Mn's charge in the crystal is +3, as was assumed, its vacancy leaves three holes. A U can hold them on single atoms, so relaxations were started with them on chosen atoms, and with none chosen. In the lowest, they go mainly to 3 Mn at 3.1 Å from the empty site. The moment within those atoms' spheres is 2.6 μB, against 3.3 in the crystal. Of the three starts, two ended in that state. The start with none chosen ended with them partly on 2 Mn at 3.1 Å, 0.19 eV higher. No start put a lone hole on a single anion. Other placements may be lower.", "A learned potential (PET-OMat) gave DFT its first guess, and found no other low minimum by pushing the atoms around this vacancy. Four further starting structures for DFT had a new bond between two of the vacancy's anions, or one anion moved into the empty site. Those gave no clearly lower form. Also relaxed: the same site from a starting structure with an anion in the empty site, 2.59 eV higher (its largest move is O's 0.78 Å and its shortest new contact is O–O at 1.51 Å); the same site from a starting structure with bonded anions, 2.66 eV higher (its largest move is O's 0.74 Å and its shortest new contact is O–O at 1.51 Å); the same site from a starting structure with an anion in the empty site, 2.79 eV higher (its largest move is O's 0.86 Å and its shortest new contact is O–O at 1.49 Å); the same site from a starting structure with bonded anions, 2.83 eV higher.", "The remaining notes are on the crystal's structure and ground state.", "In its magnetic order, a distortion strains the crystal by up to 0.4%, which is averaged out in the structure that is given."]}, "run_times": {"this_property": ["The learned potential PET-OMat, relaxations of a supercell with a vacancy (83 atoms, 1 defect position): 67 s on 16 vCPUs (AMD EPYC).", "r²SCAN+U relaxation in a fixed cell, 16 runs (8 k-points, spin-polarised): from 72 s (84 atoms, 5 steps) to 9.4 min (83 atoms, 23 steps) on 16 vCPUs (AMD EPYC), summing to 63 min.", "r²SCAN+U single point (14 atoms, 48 k-points, spin-polarised): 12 s on 4 vCPUs (AMD EPYC).", "r²SCAN+U single point, 2 runs (spin-polarised): 13 s (14 atoms, 162 k-points) and 2.4 min (83 atoms, 3×3×3 k-mesh) on 16 vCPUs (AMD EPYC).", "Together these used 18 vCPU-hours.", "Its runs, timed or not, include those on the perfect crystal, but not any shared ones behind its element's energy."]}}